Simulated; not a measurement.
{"formula": "LiSr3TaO6", "space_group": "R-3c", "property": "effective masses", "method": {"name": "r²SCAN without spin–orbit coupling or phonons, as the bare bands' conductivity masses, averaged over each edge's carriers at 300 K", "program": "The DFT code and BoltzTraP2 26.3.1", "known_error": "We have no test on bands as narrow as its holes', whose masses depend strongly on the functional, and whose real carriers often hop as small polarons, while in our tests the electrons' masses of 12 semiconductors were 8% off HSE06's."}, "notes": ["A carrier's mass is the harmonic mean over directions.", "The distance to the next band is the least at one k-point, among the states within 0.1 eV of the edge.", "Coordinates of k are in the reciprocal axes of the conventional cell.", "The remaining notes are on the crystal's structure and ground state.", "In a wide-gap oxide of Ti, V, Nb, Ta, Mo or W, the gap in r²SCAN is typically 0 to 15% below the measured edge of absorption, by our tests."], "values": {"electron_mass_mₑ": 1.1, "electron_masses_by_direction_mₑ": {"in the ab plane": 1.5, "along c": 0.77}, "electron_density_of_states_mass_mₑ": 2.5, "effective_density_of_conduction_states_at_300_K_per_cm3": 1e+20, "conduction_bottom_at": "zone-boundary point k = (0.5, 0.5, 0)", "distance_to_the_next_conduction_band_eV": 0.34, "hole_mass_mₑ": 3.5, "hole_masses_by_direction_mₑ": {"in the ab plane": 4.7, "along c": 2.3}, "hole_density_of_states_mass_mₑ": 7.4, "effective_density_of_valence_states_at_300_K_per_cm3": 5e+20, "valence_top_at": "zone-boundary point k = (0.5, 0.5, 0)", "distance_to_the_next_valence_band_eV": 0.0}, "structure": {"cell": {"a": 9.81, "c": 11.176}, "sites": [["Li", "6a", 0, 0, 0.25], ["Sr", "18e", 0.3521, 0, 0.25], ["Ta", "6b", 0, 0, 0], ["O", "36f", 0.0246, 0.1761, 0.3957]], "relaxed_in": "r²SCAN", "starting_structure": "a calculated one from the Materials Project"}, "ground_state": {"method": "r²SCAN", "program": "dft", "energy_above_hull_meV_per_atom": 0, "magnetic_order": "none"}, "run_times": {"this_property": ["r²SCAN single point with band energies (22 atoms, 32 k-points, bands at 28 k-points): 14 s on 4 vCPUs (AMD EPYC).", "r²SCAN single point with band energies, 4 runs (22 atoms, 32 k-points): from 19 s (bands at 168 k-points) to 36 s (bands at 320 k-points) on 16 vCPUs (AMD EPYC), summing to 97 s.", "BoltzTraP2, band interpolation and Boltzmann transport (22 atoms, 10 bands, 423 irreducible k-points): 6 s on 4 vCPUs (AMD EPYC).", "Together these used 27 vCPU-minutes."]}}